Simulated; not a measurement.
{"formula": "CrPt3Cu2", "space_group": "Cmmm", "property": "plasma frequency and Fermi velocity", "method": {"name": "r²SCAN", "program": "The DFT code and BoltzTraP2 26.3.1", "known_error": "In our tests on 28 metals, its plasma frequencies missed the measured ones by 13% in the median and were mostly too high, most of all in the magnets Fe and FeSn, at 1.7 and 2.6 times the measured."}, "notes": ["BoltzTraP2 interpolated the bands from 5719 irreducible k-points. The sums over the Fermi surface are at 300 K, without spin–orbit coupling. The plasma frequency is Drude's, unscreened. All electrons are taken to have one mean free path λ, which isn't calculated. Correlations that make electrons heavier are left out.", "These are the figures of the magnetic order that is given, and can change much with that order.", "The remaining notes are on the crystal's structure and ground state.", "r²SCAN puts the magnetic metals Cr, Fe and Co too low in energy beside many of their compounds, so one that has been made can seem unstable, most of all where that element is among its competing phases.", "r²SCAN can give a metal moments that are too large, or that the real one lacks, and can choose the wrong order."], "structure": {"cell": {"a": 3.906, "b": 11.708, "c": 7.21}, "sites": [["Cr", "4i", 0, 0.165, 0], ["Pt", "4k", 0, 0, 0.2528], ["Pt", "8n", 0, 0.334, 0.2494], ["Cu", "2b", 0.5, 0, 0], ["Cu", "2c", 0.5, 0, 0.5], ["Cu", "4j", 0, 0.1692, 0.5]], "relaxed_in": "r²SCAN", "starting_structure": "a calculated one from the Alexandria database"}, "values": {"plasma_frequency_eV": 2.92, "rms_fermi_velocity_1e5_m_per_s": 2.62, "resistivity_times_mean_free_path_1e-16_ohm_m2": 18.7, "lowest_plasma_frequency_eV": 2.11, "highest_plasma_frequency_eV": 3.28, "resistivity_times_mean_free_path_along_best_axis_1e-16_ohm_m2": 15.0, "resistivity_times_mean_free_path_along_worst_axis_1e-16_ohm_m2": 28.7}, "ground_state": {"method": "r²SCAN", "program": "dft", "energy_above_hull_meV_per_atom": 2, "magnetic_order": "antiferromagnetic"}, "notes_on_the_results": {"notes": ["The plasma frequency is 3.28 eV along b, 3.22 along a and 2.11 along c, with a root mean square of 2.92. On their own k-mesh, these sums have 0.65 states per eV and atom at the Fermi level.", "The resistivity times λ is 15.0 × 10⁻¹⁶ Ω m² along a, 16.9 along b and 28.7 along c, with a harmonic mean of 18.7."]}, "run_times": {"this_property": ["r²SCAN single point with band energies, 53 runs (24 atoms, 324 k-points, spin-polarised): from 94 s to 7.0 min (both of those: bands at 220 k-points) on 16 vCPUs, summing to 3.2 h.", "BoltzTraP2, band interpolation and Boltzmann transport, 5 runs (24 atoms, 26 bands): from 4 s (44 irreducible k-points) to 26 s (1,961 irreducible k-points) on 4 vCPUs (AMD EPYC), summing to 51 s.", "BoltzTraP2, band interpolation and Boltzmann transport (24 atoms, 26 bands, 5,719 irreducible k-points): 2.2 min on 32 vCPUs (AMD EPYC).", "Together these used 52 vCPU-hours."]}}